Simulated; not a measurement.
{"formula": "Pd2AuAs", "space_group": "Cmcm", "property": "optical response and colour of a metal", "method": {"name": "r²SCAN", "program": "dft", "known_error": "In our tests on 21 metals, its reflectance near 633 nm missed the measured one by 4 percentage points in the median, but by 19 to 28 in copper, TiN and AuAl₂, and in an earlier test by 38 in VN."}, "notes": ["The spectrum is that of independent particles, without local fields or spin–orbit coupling. The free electrons' damping isn't calculated, but taken as 0.1 eV. The transitions between bands are smeared by 0.1 eV, and their lifetimes, which would smooth peaks and dips, are left out.", "A reflectance is a flat surface's at normal incidence, and the colour is that of its mirror reflection in daylight. They and ε are means over polarisations. The film is free-standing and has that mean ε, and the sunlight is AM1.5G. The sphere is far smaller than the wavelength, and a value for a range is a mean over photon energy.", "r²SCAN puts the filled d bands of Au too high, so any transitions from them begin too low, in a true metal by some tenths of an eV.", "The lowest plasmon is taken as the first energy at which ε₁ rises through zero with an ε₂ under 2, or under 5 if that zero is sharp."], "caution": "The crystal's structure or ground state is in some doubt; see the notes after the results.", "values": {"unscreened_plasma_energy_of_free_electrons_eV": 4.18, "least_unscreened_plasma_energy_over_polarisations_eV": 3.68, "polarisation_of_plasmon_and_onset": "along a", "lowest_plasmon_eV": null, "interband_onset_eV": null, "reflectance_percent": {"450 nm": 46, "550 nm": 54, "633 nm": 59, "650 nm": 59}, "permittivity_at_633_nm": {"ε1": -4.9, "ε2": 19}, "interband_ε2": {"0.5 eV": 79, "0.75 eV": 70, "1 eV": 42, "1.25 eV": 29, "1.5 eV": 22, "2 eV": 18, "3 eV": 13, "5 eV": 8.0}, "plasmonic_quality_−ε1/ε2_at_633_nm": 0.26, "colour_CIELAB": {"L*": 79, "a*": 2, "b*": 8, "C*": 8}, "sunlight_absorbed_by_an_opaque_piece_percent": 39, "daylight_through_a_10_nm_film_percent": 28, "width_of_hyperbolic_range_eV": 0.0, "absorption_of_a_small_sphere_in_water_um2_per_um3": {"400 to 700 nm": 18, "700 to 1350 nm": 5.0}, "mean_interband_ε2_from_800_to_2500_nm": 47}, "structure": {"cell": {"a": 3.371, "b": 10.567, "c": 7.289}, "sites": [["Pd", "8f", 0, 0.1356, 0.042], ["Au", "4c", 0, 0.4646, 0.25], ["As", "4c", 0, 0.7449, 0.25]], "relaxed_in": "r²SCAN", "starting_structure": "a calculated one from the Alexandria database"}, "ground_state": {"method": "r²SCAN", "program": "dft", "energy_above_hull_meV_per_atom": 59, "magnetic_order": "none"}, "notes_on_the_results": {"notes": ["The free electrons' plasma energy is 4.18 eV (4.7 along a, 4.1 along b and 3.7 along c). The plasmon is given for light polarised along a, where the crystal conducts best. That polarisation's ε₁ first rises through zero at 4.26 eV, but with an ε₂ of 6.6 that is too damped to count as a plasmon. That polarisation has no plasmon up to 24 eV.", "For light polarised along a, the ε₂ of the transitions between bands is already over 1 at 0.3 eV, the lowest energy that is looked at, so no onset is given.", "At 633 nm, depending on the polarisation, it reflects 58% along a, 61% along b and 58% along c, a contrast of 3 points.", "The absorption of a small sphere of it in water has no strong, clear peak between 0.5 and 5 eV, but rises to 59 μm² per μm³ by 5 eV. The sphere's plasmon needs ε₁ near −3.5 and a small ε₂.", "From 2.55 eV to 3.67 eV, ε₁ is negative for one polarisation and positive for another, and that is the widest of several such stretches. But to count as hyperbolic it has to be larger in size than ε₂ in both, and no such range is 0.05 eV wide. Within that stretch it comes nearest at 2.90 eV, where ε is −1.8 + 13i along a, 1.7 + 12i along b and −1.3 + 15i along c.", "The remaining notes are on the crystal's structure and ground state.", "Started from a learned potential's guess instead, DFT relaxes the crystal into another form, with space group Cmcm and 16.81 Å³ per atom, which is 13 meV per atom lower, and which the energy above the hull doesn't count."]}, "run_times": {"this_property": ["r²SCAN single point with independent-particle optics (8 atoms, 432 k-points, 216-point k-mesh for the optics, 132 bands, k·p interpolation between the k-points): 1.9 min on 4 vCPUs (AMD EPYC)."]}}